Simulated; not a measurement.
{"formula": "WP4O12", "space_group": "C2/m", "property": "altermagnetism and spin splitting", "method": {"name": "r²SCAN+U (U = 3 eV on W)", "program": "dft", "known_error": "Its classing of a given order agreed with a second analysis for all 137 antiferromagnets in our tests, so it is as sure as the calculated order and structure."}, "notes": ["The values leave out spin–orbit coupling.", "The remaining notes are on the crystal's structure and ground state.", "The gap in r²SCAN+U may be too narrow, but a U on Mo or W can also open a gap in a crystal that is really a metal.", "The magnetic orders were compared without spin–orbit coupling, which is strong on W, and can change which is lowest.", "r²SCAN+U can choose the wrong magnetic order, or give one to a crystal that really has none."], "caution": "The crystal's structure or ground state is in some doubt; see the notes after the results.", "structure": {"cell": {"a": 17.366, "b": 12.775, "c": 5.313, "beta": 104.69}, "sites": [["W", "4e", 0.25, 0.25, 0], ["P", "8j", 0.0801, 0.2268, 0.165], ["P", "8j", 0.1921, 0.3819, 0.4607], ["O", "4g", 0, 0.2805, 0], ["O", "4i", 0.3305, 0, 0.6098], ["O", "8j", 0.0714, 0.1331, 0.3071], ["O", "8j", 0.1096, 0.3279, 0.3587], ["O", "8j", 0.136, 0.2273, -0.018], ["O", "8j", 0.2189, 0.3742, 0.7535], ["O", "8j", 0.2514, 0.3455, 0.3189]], "relaxed_in": "r²SCAN+U (U = 3 eV on W)", "starting_structure": "a calculated one from the Materials Project"}, "values": {"is_altermagnet": false, "largest_spin_moment_within_a_sphere_μB": 0.94, "best_other_order_less_best_altermagnet_meV_per_magnetic_atom": -1.2}, "ground_state": {"method": "r²SCAN+U", "program": "dft", "energy_above_hull_meV_per_atom": 46, "magnetic_order": "antiferromagnetic"}, "notes_on_the_results": {"notes": ["In the calculated order, spins are opposed in all of the W–W pairs at 5.31 Å and in all at 6.39 Å. The real crystal's pattern can be another.", "It isn't an altermagnet, since a translation takes one spin's atoms to the other's, which makes the two spins' bands the same at every k-point. Of the orders that were searched, the best altermagnet lies 1.2 meV per W higher. That compares the best order of each sort on the structure and k-points of the search's rougher runs, and so leaves out what each gains by relaxing.", "The remaining notes are on the crystal's structure and ground state.", "The crystal's relaxation moved far from the starting structure.", "Another structure of this formula, one from the Materials Project in space group C2/c, lies 36 meV per atom below the crystal."]}}